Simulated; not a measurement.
{"conductor": "ScAl (CsCl type)", "space_group": "Pm-3m (221)", "shape": "a free-standing wire along [110]", "atoms_in_the_bare_cut's_repeat": "Al4Sc4", "nominal_diameter_nm_at_r²SCAN's_lattice": 0.64, "series": ["The wires of ScAl (CsCl type) along [110]"], "about": "The ballistic conductance counts the channels that are open along the current, with the atoms at rest. It's the most that this perfect periodic structure could pass, with ideal contacts, and isn't a resistivity: a real line conducts far less once it's longer than a mean free path, and roughness can scatter its surface's states most.", "method": "Plane-wave PAW DFT in VASP, in r²SCAN, PBEsol and RPBE, at 450 eV, with the datasets Al and Sc_sv, about 11 Å of vacuum and no dipole correction. The structure is r²SCAN's, and in PBEsol and RPBE it's scaled evenly to that method's own bulk volume, without being relaxed again. The self-consistent run, which gives the work function, has a Gaussian smearing of 0.06 eV, and k-points that span 60 Å or more. In its fixed potential we took the bands and their slopes at 56 k-points in r²SCAN, on a mesh that is 4 times as fine near the Fermi level. Our own script then continued each level linearly across its cell of that mesh, found the chemical potential at 300 K, and averaged the number of open channels over the electrons' energies. The bulk's values are calculated likewise, along the same direction. The nominal diameter and cross-section are those of a cylinder that holds the conductor's atoms at the bulk's mean volume for an atom. The excess energy is at 0 K, over as much of the bulk crystal as its atoms make. 1 fΩ m² is 10⁻¹⁵ Ω m², and one quantum is 77.5 µS.", "structure_found_by": "Of the round cuts of about this diameter through the crystal, we took the one that breaks the fewest bonds for its girth and keeps near the formula, by a count of bonds and not by DFT. It keeps r²SCAN's bulk lattice along its axis, in the shortest repeat. PBEsol relaxed all its atoms, both as cut and from a shaken start with no symmetry. The shaken one ended no lower, to within 5 meV, so r²SCAN then relaxed the other. Longer repeats and other packings weren't searched, so it needn't be the lowest form, and a real wire might reconstruct or break up. r²SCAN's relaxation has 0.1 eV of smearing, and k-points that span 80 Å or more. With those it also tried a start with parallel moments and one with mixed signs. The cell is 0.066 eV lower with moments, so it was relaxed again with them. r²SCAN's final run at that structure had a largest moment of 0.28 μB and a conductance along [110] of 0.852 per fΩ m². It started from the relaxation's moments on the atoms, which needn't restart the relaxation's state. Another start ended 10 meV lower, with a largest moment of 0.28 μB and a conductance along [110] of 0.773 per fΩ m². On k-points that span 150 Å the first start too ended in that state, to judge by its moments. We then relaxed it once more, from that other start, with those k-points and the final run's smearing, and with each stage taking the last one's density. It then lay 11 meV below the second of those two states. The results are all at this last structure, where the other methods start from its moments, and take a start from larger ones only if it ends over 3 meV lower. Another magnetic order may be lower still.", "tests": "Our sums gave free electrons' exact conductance within 1% in one, two and three dimensions, but they can miscount at a node or a small gap, usually upwards, unless the mesh there is very fine. Several metals' bulk conductances are within about 1% of those that a second code, our DFT code, gave by another method, and CoSi's and CuAl2's within 3%. A finer mesh moved most tested bulks' by at most about 1%. In six wires, of Cu, Ru, Mo, NiAl, CoSi and NbAs, a cutoff of 600 eV, 5 Å more vacuum or denser k-points in the self-consistent run moved r²SCAN's conductance by at most 1.3%, its excess energy by 0.2% and its work function by 0.09 eV (2%). Two other settings matter more. ", "lab_check": "The conductance hasn't been checked against measurements. The work functions missed our check, on 24 clean faces of ten elements, in films of 1.5 nm or more, against Derry, Kern and Worth's recommended values (as arXiv:1902.07811 quotes them). On average r²SCAN's were 0.28 eV (5.9%) off, PBEsol's 0.20 eV (4.2%) and RPBE's 0.41 eV (8.7%), mostly too low, where our mark was 5%. Their changes between faces were 38 to 43% off, against a mark of 35%, though about 89% had the right sign.", "doubts": ["Some of these results are doubtful; see the notes after them."], "results": {"r²SCAN": {"ballistic_conductance_along": {"[110]": {"in_quanta_of_2e2_over_h": 2.27, "per_area_of_the_cross_section_per_fOhm_m2": 0.547, "the_bulk's_per_fOhm_m2": 0.387, "over_the_bulk's": 1.42, "quanta_with_the_chemical_potential_shifted_by_eV": {"-0.2": 2.89, "-0.1": 2.76, "+0.1": 2.46, "+0.2": 2.33}, "percent_in_the_up_spin": 31, "conductivity_over_the_bulk's_if_all_states_had_one_lifetime": 1.24}}, "density_of_states_at_the_chemical_potential_per_eV_and_atom_of_the_conductor": 0.626, "the_bulk's_density_of_states": 0.358, "work_function_eV": 3.22, "excess_energy_eV_per_atom": 1.211, "excess_energy_per_nominal_surface_J_m2": 1.62, "moments_in_the_atoms'_spheres_muB": {"least": -0.01, "most": 0.28, "sum": 0.92}}, "PBEsol": {"lengths_scaled_by": 0.992, "ballistic_conductance_along": {"[110]": {"in_quanta_of_2e2_over_h": 4.46, "per_area_of_the_cross_section_per_fOhm_m2": 1.09, "the_bulk's_per_fOhm_m2": 0.381, "over_the_bulk's": 2.86, "quanta_with_the_chemical_potential_shifted_by_eV": {"-0.2": 4.53, "-0.1": 4.68, "+0.1": 4.02, "+0.2": 3.08}, "percent_in_the_up_spin": 44, "conductivity_over_the_bulk's_if_all_states_had_one_lifetime": 2.38}}, "density_of_states_at_the_chemical_potential_per_eV_and_atom_of_the_conductor": 1.03, "the_bulk's_density_of_states": 0.38, "work_function_eV": 3.26, "excess_energy_eV_per_atom": 1.25, "excess_energy_per_nominal_surface_J_m2": 1.7, "moments_in_the_atoms'_spheres_muB": {"least": 0.0, "most": 0.16, "sum": 0.54}}, "RPBE": {"lengths_scaled_by": 1.011, "ballistic_conductance_along": {"[110]": {"in_quanta_of_2e2_over_h": 4.38, "per_area_of_the_cross_section_per_fOhm_m2": 1.03, "the_bulk's_per_fOhm_m2": 0.388, "over_the_bulk's": 2.66, "quanta_with_the_chemical_potential_shifted_by_eV": {"-0.2": 4.55, "-0.1": 4.52, "+0.1": 3.69, "+0.2": 3.32}, "percent_in_the_up_spin": 43, "conductivity_over_the_bulk's_if_all_states_had_one_lifetime": 2.21}}, "density_of_states_at_the_chemical_potential_per_eV_and_atom_of_the_conductor": 1.01, "the_bulk's_density_of_states": 0.407, "work_function_eV": 3.13, "excess_energy_eV_per_atom": 1.061, "excess_energy_per_nominal_surface_J_m2": 1.39, "moments_in_the_atoms'_spheres_muB": {"least": 0.0, "most": 0.18, "sum": 0.6}}}, "agreement_on_the_conductance_per_area": {"[110]": {"range_across_methods_as_percent_of_their_mean": 61, "it_is": "above the bulk's in every method"}}, "inside_the_wire": {"about": "In r²SCAN. The shares of the conductance along [110] weigh each state by its projections on the atoms' spheres, which favour d orbitals.", "a_bond_joins_atoms_of_the_ideal_cut_within_A": 3.51, "percent_of_the_bulk's_bonds_lost": 46, "mean_change_in_a_bond's_length_percent": -1.7, "widest_distance_across_between_nuclei_A": 5.0, "percent_of_atoms_that_lost_a_bond": 100, "percent_of_the_conductance_on_those": 100}, "structure_in_r²SCAN": {"repeat_A": [[4.7708, 0.0, 0.0]], "currents'_directions": {"[110]": [1.0, 0.0, 0.0]}, "atoms_A": [["Sc", 2.391, 2.435, 8.033], ["Al", 0.008, 3.236, 6.56], ["Sc", -0.006, 5.865, 8.033], ["Al", 2.377, 5.064, 6.559], ["Al", -0.003, 3.394, 9.391], ["Sc", 2.4, 2.999, 4.768], ["Al", 2.389, 4.906, 9.391], ["Sc", -0.014, 5.301, 4.768]], "their_moments_muB": [0.19, -0.01, 0.19, -0.01, 0.0, 0.28, 0.0, 0.28]}, "notes_on_the_results": {"doubts": ["It has moments in r²SCAN, unlike the bulk in these runs. r²SCAN tends to overestimate a metal's moments, so they may be too large or spurious.", "In r²SCAN two starts ended in different states of the spins, and this is the lowest that we found."]}, "run_times": ["r²SCAN relaxation of a bulk crystal, in VASP, 2 runs (2 atoms): 13 to 19 s each on 16 vCPUs (AMD EPYC, Intel Xeon).", "r²SCAN bands of a bulk crystal, in VASP (2 atoms): 175 s on 16 vCPUs (Intel Xeon).", "PBEsol relaxation of a bulk crystal, in VASP, 2 runs (2 atoms): 6 to 12 s each on 16 vCPUs (AMD EPYC, Intel Xeon).", "PBEsol bands of a bulk crystal, in VASP (2 atoms): 83 s on 16 vCPUs (AMD EPYC).", "RPBE relaxation of a bulk crystal, in VASP, 2 runs (2 atoms): 6 to 14 s each on 16 vCPUs (AMD EPYC, Intel Xeon).", "RPBE bands of a bulk crystal, in VASP (2 atoms): 83 s on 16 vCPUs (Intel Xeon).", "PBEsol relaxation of a wire, in VASP, 2 runs (8 atoms): 165 to 242 s each on 16 vCPUs (AMD EPYC, Intel Xeon).", "r²SCAN relaxation of a wire, in VASP, 2 runs (8 atoms): 650 to 1,129 s each on 16 vCPUs (Intel Xeon).", "r²SCAN single point of a wire, in VASP, 8 runs (8 atoms): 478 to 3,137 s each on 16 vCPUs (AMD EPYC, Intel Xeon).", "r²SCAN bands of a wire, in VASP, 2 runs (8 atoms): 1,327 to 1,507 s each on 16 vCPUs (Intel Xeon).", "r²SCAN single point of a bulk crystal, in VASP (2 atoms): 58 s on 16 vCPUs (Intel Xeon).", "PBEsol bands of a wire, in VASP, 2 runs (8 atoms): 659 to 832 s each on 16 vCPUs (Intel Xeon).", "PBEsol single point of a wire, in VASP, 2 runs (8 atoms): 103 to 116 s each on 16 vCPUs (AMD EPYC, Intel Xeon).", "PBEsol single point of a bulk crystal, in VASP (2 atoms): 52 s on 16 vCPUs (AMD EPYC).", "RPBE bands of a wire, in VASP, 2 runs (8 atoms): 637 to 880 s each on 16 vCPUs (Intel Xeon).", "RPBE single point of a wire, in VASP, 2 runs (8 atoms): 129 to 221 s each on 16 vCPUs (AMD EPYC, Intel Xeon).", "RPBE single point of a bulk crystal, in VASP (2 atoms): 28 s on 16 vCPUs (Intel Xeon).", "r²SCAN relaxation and then bands of a wire, in VASP (8 atoms): 3,479 s on 16 vCPUs (Intel Xeon)."]}